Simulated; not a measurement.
{"property": "XPS core-level shifts at a defect", "host": "hexagonal La₂O₃", "formula": "La2O3", "space_group": "P-3m1", "defect": "Al on a site of La next to Hf on a site of La", "symbol": "Al_La–Hf_La(+1)", "charge": 1, "series": ["Core-level shifts of Al in hexagonal La₂O₃", "Core-level shifts of Hf in hexagonal La₂O₃", "Core-level shifts of the host's atoms around a guest on a site of La next to Hf on a site of La in hexagonal La₂O₃"], "method": "Every value is calculated by DFT, and not measured, in the plane-wave PAW program VASP 6.6.1. The cell has 120 sites, on a lattice from r²SCAN in our DFT code, with one mean-value k-point, a cutoff of 410 eV and the PAW files Al_GW, Hf_sv_GW, La and O. The start is the lowest state of this charge in an earlier search of many sites, shapes and spins, in r²SCAN and HSE06. Its relaxation is in the meta-GGA r²SCAN, as a closed shell. That state's bonds, charges and core levels are used to choose at most three atoms, within 5.5 Å of the defect. On that structure, r²SCAN, the screened hybrid HSE06 and the GGA PBEsol give each one's binding energy as the difference of two total energies (ΔSCF), without and with a whole core hole. Its electron leaves the cell, the valence electrons relax, and the atoms and the other core electrons are held. The hole has no spin, and there is no spin–orbit coupling. Such an energy holds a constant of the PAW file, so only its shift is given, from a reference in the same supercell. Our own code aligns each cell with the perfect one by its far atoms' core levels, and takes out the potential of a charged defect's images, as Kumagai and Oba's point charges (Phys. Rev. B 89, 195205) in the crystal's calculated static permittivity. Bader charges are from critic2, with the smooth valence density summed in the whole density's basins, so they can differ from all-electron ones. The warm-ups start from neutral atoms' density, which in a charged cell draws a harmless warning from VASP's mixer (BRMIX).", "definitions": "A positive shift is to a higher binding energy. It's that between two peaks of one sample, with one Fermi level, in the limit of few defects. A defect that moves the Fermi level also moves all the peaks together, which isn't counted. A charged defect's own potential is counted, with no screening by free carriers or by a nearby defect of the other sign. The initial-state part is from the Kohn–Sham core level in the ground state, and the screening part is the rest, which is negative where the electrons screen the hole better than at the reference. The final state is the one that an SCF with a closed shell reached, and there are no satellites, widths or intensities. Few atoms lie beside a dilute defect, so a shift doesn't show that its peak could be seen. A small v is a vacancy.", "lab_check": "This method missed its lab check, whose mark was a mean miss of 25%. On 36 shifts of a host's atom with one or two known bonds changed, r²SCAN's mean miss was 0.63 eV, or 56% of the measured shifts' mean size (59% in HSE06 and 52% in PBEsol). Of the 34 that were measured at 0.3 eV or more, it gave 33 the right sign and 1 almost no shift, but it gave the smaller shift of Si–H in silicon the wrong sign. All are lines of O, C, Si, Ge or As, so no metal's line was checked, and none was measured at a lone defect in a bulk crystal. They are of the same bond at a surface, at an interface or in a film, where its strain, screening and charge differ. Our shift was too large in 13 of the 14 where our defect was charged (mostly O–H), and too small in 15 of the 22 where it was neutral. On 6 shifts between two forms of a guest, mostly in heavily doped or implanted samples, r²SCAN's mean miss was 2.55 eV (89%), with every sign right. Most of that miss is from two shifts in SiO₂ between forms of opposite charge, which it made about 2.5 times too large.", "known_error": "In our tests in r²SCAN, a cell about twice as large moved 35 shifts at 16 charged defects by a mean 0.02 eV (1.5% of their mean size) and at most 0.08, and 12 shifts at 6 neutral ones by a mean 0.04 eV (6%) and at most 0.15, at a deep defect in silicon. A cutoff of 600 eV with harder PAW files for the light elements moved 20 shifts by a mean 0.01 eV (0.7%). Like atoms' core levels in the perfect cells differ by up to 0.04 eV, and mostly by under 0.01, so a shift of under 0.1 eV means little. Searching 61 defects again, with three times the random moves, found a lower state at 7 of their 183 stable charges (4%).", "notes": ["In our tests on a few gas molecules, the frozen core of this PAW file for Al put two Al 2p shifts a mean 0.15 eV (12%) off all-electron ΔSCF's in PySCF.", "In our tests on a few gas molecules, this PAW file for Hf, with its frozen core, made Hf 4f shifts from the HfO₂ molecule's line about 0.3 eV (19%) larger than all-electron ΔSCF's in PySCF."], "lines": [{"line": "Al 2p", "atom": "Al1", "which": "the defect's own Al", "neighbours_in_r²SCAN": "4 O at 1.77 to 1.81 Å", "Bader_charge_in_r²SCAN_e": 2.46, "against": "the line of Al_La(0) in the same crystal", "shift_eV": {"r²SCAN": 0.02, "HSE06": 0.02, "PBEsol": 0.02}, "agreement_between_methods": "The three methods agree that it's within 0.1 eV of zero. They span 0.00 eV.", "parts_in_r²SCAN_eV": {"initial_state": 0.0, "screening": 0.02}, "alignment_and_images_included_in_r²SCAN_eV": 0.07, "reference_sites_in_r²SCAN": [{"neighbours": "4 O at 1.79 to 1.82 Å", "Bader_charge_e": 2.45}]}, {"line": "Hf 4f", "atom": "Hf2", "which": "the defect's own Hf", "neighbours_in_r²SCAN": "6 O at 2.10 to 2.19 Å", "Bader_charge_in_r²SCAN_e": 2.6, "against": "the line of Hf_La(+1) in the same crystal", "shift_eV": {"r²SCAN": 0.02, "HSE06": 0.03, "PBEsol": 0.01}, "agreement_between_methods": "The three methods agree that it's within 0.1 eV of zero. They span 0.02 eV.", "parts_in_r²SCAN_eV": {"initial_state": 0.0, "screening": 0.02}, "alignment_and_images_included_in_r²SCAN_eV": -0.11, "reference_sites_in_r²SCAN": [{"neighbours": "6 O at 2.11 to 2.17 Å", "Bader_charge_e": 2.59}]}, {"line": "O 1s", "atom": "O4", "which": "the O whose bonds the defect changes most, or one of several such, which is on or near a site of its own, 1.8 Å from the nearest part of the defect", "neighbours_in_r²SCAN": "1 Al at 1.80 Å, 1 Hf at 2.12 Å and 2 La at 2.48 to 2.49 Å", "Bader_charge_in_r²SCAN_e": -1.49, "against": "the line of O on the same kind of site in the perfect crystal", "shift_eV": {"r²SCAN": 0.92, "HSE06": 0.95, "PBEsol": 0.83}, "shift_from_the_mean_line_of_all_its_sites_eV": {"r²SCAN": 1.05, "HSE06": 1.08, "PBEsol": 0.96}, "agreement_between_methods": "The three methods agree on the sign. They span 0.12 eV, or 13% of their mean size.", "parts_in_r²SCAN_eV": {"initial_state": 0.41, "screening": 0.51}, "alignment_and_images_included_in_r²SCAN_eV": -0.07, "reference_sites_in_r²SCAN": [{"share": 0.33, "neighbours": "6 La at 2.73 Å", "Bader_charge_e": -1.44, "shift_from_the_mean_eV": -0.26}, {"is_this_atom's": true, "share": 0.67, "neighbours": "4 La at 2.37 to 2.45 Å", "Bader_charge_e": -1.36, "shift_from_the_mean_eV": 0.13}]}], "structure_in_r²SCAN": {"shape": "One Al lies 0.67 Å from a 7-fold site of La, with 4 O at 1.77 to 1.81 Å. One Hf lies on a 7-fold site of La, with 6 O at 2.10 to 2.19 Å. Those two atoms are 3.51 Å apart. Of the host's other atoms, these have drawn together: La–O from 3.68 to 2.86 Å.", "largest_force_eV_per_Å": 0.03, "triplet_above_the_closed_shell_at_this_structure_and_k_point_eV": 4.21, "nearest_and_most_shifted_atoms": {"columns": "atom, x, y and z (Å from the defect's middle), Bader charge (e), and initial-state shift (eV; Al 2p, Hf 4f, La 3d and O 1s) from its own site in the perfect crystal, or for one of the defect's own atoms from its reference", "rows": ["Al1 0.963 -0.548 1.364 +2.46 +0.00", "Hf2 -0.963 0.548 -1.364 +2.60 +0.00", "O3 -0.433 0.255 2.105 -1.51 -0.11", "O4 0.679 -0.388 -0.409 -1.49 +0.41", "O5 2.574 0.274 1.388 -1.52 +0.21", "O6 1.037 -2.356 1.406 -1.52 +0.25", "O7 -2.507 -0.409 -0.321 -1.37 +0.32", "O8 -0.906 2.375 -0.325 -1.38 +0.30", "O9 -2.505 1.428 -2.510 -1.41 +0.49", "O10 -0.928 -1.286 -2.526 -1.41 +0.36", "O11 0.637 1.444 -2.559 -1.42 +0.40", "La12 2.895 0.491 -1.114 +2.09 +0.33", "La13 1.013 -2.740 -1.124 +2.10 +0.40", "O14 1.247 2.091 3.619 -1.38 -0.32", "O15 -1.271 -2.036 3.639 -1.39 -0.29", "O16 3.385 -1.936 3.558 -1.40 -0.24", "La17 -2.786 3.862 -1.036 +2.09 +0.36", "La18 -2.881 -2.818 -1.078 +2.09 +0.35", "La19 0.977 3.915 -1.080 +2.09 +0.36"]}, "references": {"Al_La(0)": "One Al lies 0.88 Å from a 7-fold site of La, with 4 O at 1.79 to 1.82 Å.", "Hf_La(+1)": "One O lies between the sites, with 4 La at 2.30 to 2.57 Å and 3 O at 2.85 to 2.87 Å. One Hf lies on a 7-fold site of La, with 6 O at 2.11 to 2.17 Å. A 4-fold site of O is empty, 1.06 Å from the O and 2.64 Å from the Hf. Those two atoms are 3.70 Å apart. The empty site of O is of kind 2 of 2, which has 4 La at 2.37 to 2.45 Å in the perfect crystal."}, "primitive_cell_Å": ["3.9352 0.0000 0.0000", "-1.9676 3.4080 0.0000", "0.0000 0.0000 6.1270"], "supercell_matrix": [[2, 4, 0], [2, -2, 0], [-1, -2, -2]], "nearest_image_Å": 13.6}, "run_times": ["r²SCAN relaxation in VASP, with core levels and a triplet's single point, 3 runs (120 atoms): 2,129 to 3,329 s each on 16 vCPUs (AMD EPYC, Intel Xeon).", "r²SCAN relaxation of the perfect cell in VASP, with core levels (120 atoms): 1,021 s on 16 vCPUs (AMD EPYC).", "r²SCAN single point in VASP, and its Bader charges in critic2, 4 runs (120 atoms): 481 to 1,910 s each on 16 vCPUs (AMD EPYC).", "r²SCAN single points without a core hole and with each, in VASP, from a semilocal warm-up, 4 runs (120 atoms): 1,799 to 6,120 s each on 16 vCPUs (AMD EPYC, Intel Xeon).", "HSE06 single point without a core hole, in VASP, from a semilocal warm-up, 4 runs (120 atoms): 1,381 to 1,659 s each on 16 vCPUs (AMD EPYC, Intel Xeon).", "HSE06 single point with a core hole, in VASP, from a semilocal warm-up, 7 runs (120 atoms): 1,027 to 3,095 s each on 16 vCPUs (AMD EPYC, Intel Xeon).", "PBEsol single points without a core hole and with each, in VASP, from a semilocal warm-up, 4 runs (120 atoms): 328 to 1,007 s each on 16 vCPUs (AMD EPYC, Intel Xeon).", "PBEsol single point without a core hole, in VASP, from a semilocal warm-up (120 atoms): 292 s on 16 vCPUs (AMD EPYC)."]}